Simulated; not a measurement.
{"formula": "CaV2O6", "space_group": "C2/m", "property": "band gap", "method": {"name": "HSE06, without phonons or spin–orbit coupling, but for the values that name the coupling", "program": "dft", "known_error": "In our tests on 35 oxides of early transition metals to which it gave over 4 eV, HSE06's gap was always wider than the measured one, mostly an edge of absorption, by 1.0 eV on average."}, "notes": ["Coordinates of k are in the reciprocal axes of the conventional cell."], "caution": "The crystal's structure or ground state is in some doubt; see the notes after the results.", "structure": {"cell": {"a": 10.114, "b": 3.636, "c": 7.132, "beta": 103.49}, "sites": [["Ca", "2a", 0, 0, 0], ["V", "4i", 0.2363, 0, 0.6712], ["O", "4i", 0.0903, 0, 0.7284], ["O", "4i", 0.246, 0, 0.3964], ["O", "4i", 0.3601, 0, 0.8739]], "relaxed_in": "r²SCAN", "starting_structure": "a calculated one from the Materials Project"}, "values": {"band_gap_eV": 4.51, "gap_type": "indirect, but nearly direct", "valence_top_at": "zone-boundary point k = (1, 0, 0)", "conduction_bottom_at": "zone-boundary point k = (0.5, 0.5, 0)", "least_direct_gap_eV": 4.53, "least_direct_gap_at": "zone-boundary point k = (1, 0, 0)", "band_gap_with_spin_orbit_eV": 4.51}, "ground_state": {"method": "r²SCAN", "program": "dft", "energy_above_hull_meV_per_atom": 0, "band_gap_eV": 3.2, "magnetic_order": "none"}, "notes_on_the_results": {"notes": ["Spin–orbit coupling doesn't change the gap in r²SCAN on this structure, and so is taken not to change HSE06's.", "The remaining notes are on the crystal's structure and ground state.", "Only estimates put some other structures of this formula higher, so one may still be lower. They rest partly on a stored DFT result in the DFT code's r²SCAN, and partly on a structure that a learned potential relaxed, and DFT didn't."]}, "run_times": {"this_property": ["HSE06 single point with band energies (9 atoms, 50 k-points, bands at 4 k-points): 18 s on 16 vCPUs (AMD EPYC).", "r²SCAN+SOC single point with band energies (9 atoms, 100 k-points, with a search for the band edges): 1.8 min on 16 vCPUs (Intel Xeon).", "Together these used 34 vCPU-minutes.", "Of these, the runs added for a study of the band edges with spin–orbit coupling used 29 vCPU-minutes."]}}